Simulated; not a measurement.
{"formula": "EuNp4N5", "space_group": "R-3m", "property": "band gap", "method": {"name": "HSE06, without phonons or spin–orbit coupling", "program": "dft", "known_error": "In our tests HSE06 left no gap in two magnets that are measured to have one of about 1 eV or more."}, "notes": ["The calculation keeps the crystal's symmetry, so it could miss a gap that needs orbitals or charges to order, or atoms to pair.", "The remaining notes are on the crystal's structure and ground state.", "r²SCAN puts Eu's filled 4f levels too high, which narrows the gap of a compound of divalent Eu or closes it, and its volume can be 5% too small.", "A partly filled 5f shell has several states in r²SCAN, and a calculation can end in one that is up to 0.1 eV per atom above the lowest, with another gap and another ranking of the magnetic orders. In our tests, r²SCAN's volumes for metals with moments on uranium, plutonium or americium ran from 6% too small to 15% too large.", "The ground state's moments on neptunium are the spins alone, without the orbital moments that spin–orbit coupling brings. The real moments on neptunium, and their order, may be quite different, and in many such metals they vanish.", "DFT can miss strong correlation in the 5f bands of neptunium, so the real states at the Fermi level may be quite different.", "r²SCAN can give a metal moments that are too large, or that the real one lacks, and can choose the wrong order."], "caution": "The crystal's structure or ground state is in some doubt; see the notes after the results.", "structure": {"cell": {"a": 3.527, "c": 43.034}, "sites": [["Eu", "3a", 0, 0, 0], ["Np", "6c", 0, 0, 0.1996], ["Np", "6c", 0, 0, 0.4008], ["N", "3b", 0, 0, 0.5], ["N", "6c", 0, 0, 0.1007], ["N", "6c", 0, 0, 0.295]], "relaxed_in": "r²SCAN", "starting_structure": "a calculated one, made by putting other elements into a structure from the Materials Project or the Crystallography Open Database and relaxing it with the learned potential PET-OMat"}, "values": {"band_gap_eV": 0.0}, "ground_state": {"method": "r²SCAN", "program": "dft", "energy_above_hull_meV_per_atom": 9, "band_gap_eV": 0.0, "band_gap_with_spin_orbit_eV": 0.0, "magnetic_order": "ferrimagnetic", "kind_of_order_is_decided_in_this_method": false}, "notes_on_the_results": {"notes": ["Neither spin has a gap at the Fermi level in HSE06.", "The remaining notes are on the crystal's structure and ground state.", "The magnetic order is undecided, since the lowest states are too close to rank with confidence.", "Spin–orbit coupling takes the ground state's density of states at the Fermi level from 0.65 to 0.85 per eV per atom. So large a change may come from a sharp peak, and is then unreliable."]}, "run_times": {"this_property": ["HSE06 single point with band energies, 2 runs (10 atoms, 121 k-points, bands at 10 k-points, spin-polarised): 24 to 29 min each on 16 vCPUs (Intel Xeon).", "PBEsol+U single point, 3 runs (10 atoms, 16 k-points, spin-polarised): 6 to 18 s each on 4 vCPUs (AMD EPYC), summing to 31 s.", "PBEsol+U search for the lowest filling of the orbitals (10 atoms, 16 k-points, spin-polarised, light settings): 43 s on 4 vCPUs (AMD EPYC).", "HSE06 single point with band energies, with its SCF unconverged, 5 runs (10 atoms, 121 k-points, bands at 10 k-points, spin-polarised): 38 s to 5.2 min each on 16 vCPUs, summing to 15 min.", "Together these used 18 vCPU-hours."]}}